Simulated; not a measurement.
{"formula": "Sc4Ga3Si", "space_group": "Pmm2", "property": "relaxed structure and formation energy", "method": {"name": "r²SCAN", "program": "dft", "known_error": "On alloys and other crystals with few anions or none in our tests, it missed measured formation enthalpies by 0.05 eV per atom and volumes by 1.5% on average. Its competing phases and elements may have used any of our builds. Put on one zero, their energies agreed within 0.13 meV per atom in nine of ten, but about one magnetic run in fifty ended in another state."}, "notes": ["A learned potential took the relaxation's first steps, and DFT finished it. No distortion of lower symmetry was looked for, except any that an order of spins or orbitals brings, so the crystal may be unstable against one.", "The hull is built from a list of measured and predicted phases of these elements, in the same method. Most of those were relaxed by a learned potential and then loosely by DFT, which in a few left the potential's cell as it was.", "In our tests the cohesive energies of 22 transition metals missed by 0.4 eV per atom on average, and a compound carries its elements' errors in proportion.", "The states at the Fermi level are averaged over about 0.1 eV.", "A label such as Sc1 counts that element's sites, in the structure's order.", "The formation energy is relative to hcp Sc (ferromagnetic in r²SCAN, unlike the real metal; the moments lower that metal by about 40 meV per Sc atom), α-Ga and diamond Si.", "Our list of phases has no other structure of this formula, so none was compared."], "caution": "Some of these results are doubtful; see the notes after them.", "values": {"formation_energy_eV_per_atom": -0.732, "energy_above_hull_meV_per_atom": 4, "cohesive_energy_eV_per_atom": 4.39, "band_gap_eV": 0.0, "states_at_fermi_level_per_eV_per_atom": 0.71, "unenhanced_sommerfeld_coefficient_mJ_per_K2_per_mol_of_atoms": 1.68, "density_g_per_cm3": 4.45, "volume_Å3_per_atom": 19.45, "magnetic_order": "ferromagnetic", "kind_of_order_is_decided_in_this_method": false, "net_moment_μB_per_formula_unit": 0.53, "dimensions_of_bonding": 3, "is_polar": true, "nearest_neighbours_Å": {"Ga–Si": 2.49, "Ga–Ga": 2.52, "Sc–Si": 2.82, "Sc–Ga": 2.83}, "neighbours": {"Sc1": "3 Ga (1 at 2.83 and 2 at 2.99 Å), 4 Si at 2.84 Å and 6 Sc (2 at 3.35 and 4 at 3.56 Å)", "Sc2": "7 Ga (4 at 2.84, 1 at 2.85 and 2 at 3.00 Å) and 6 Sc (2 at 3.41 and 4 at 3.60 Å)", "Sc3": "5 Ga (4 at 2.83 and 1 at 2.86 Å), 2 Si at 2.97 Å and 6 Sc (2 at 3.35 and 4 at 3.60 Å)", "Sc4": "1 Si at 2.82 Å, 6 Ga (4 at 2.84 and 2 at 3.03 Å) and 6 Sc (2 at 3.41 and 4 at 3.56 Å)", "Ga1 and Ga3": "2 Ga at 2.52 Å (98° apart) and 7 Sc at 2.83 to 3.03 Å", "Ga2": "2 Si at 2.49 Å (100° apart) and 7 Sc (4 at 2.83, 1 at 2.85 and 2 at 2.99 Å)", "Si": "2 Ga at 2.49 Å (100° apart) and 7 Sc (1 at 2.82, 4 at 2.84 and 2 at 2.97 Å)"}, "shortest_distances_of_other_pairs_Å": {"Si–Si": 3.81}, "lowest_mixture_of_other_formulas": [{"formula": "ScGa", "space_group": "Cmcm", "share_of_atoms": 0.5, "formation_energy_eV_per_atom": -0.683, "structure_is_from": "the Materials Project"}, {"formula": "Sc2GaSi", "space_group": "P2_1/m", "share_of_atoms": 0.5, "formation_energy_eV_per_atom": -0.789, "structure_is_from": "OQMD"}], "energy_above_that_mixture_meV_per_atom": 4}, "structure": {"cell": {"a": 3.806, "b": 4.046, "c": 10.106}, "sites": [["Sc", "1a", 0, 0, 0], ["Sc", "1b", 0, 0.5, 0.5001], ["Sc", "1c", 0.5, 0, 0.2733], ["Sc", "1d", 0.5, 0.5, 0.7797], ["Ga", "1a", 0, 0, 0.72], ["Ga", "1b", 0, 0.5, 0.2177], ["Ga", "1c", 0.5, 0, 0.5565], ["Si", "1d", 0.5, 0.5, 0.0587]], "relaxed_in": "r²SCAN", "before_relaxation": {"source": "a calculated one from the Alexandria database", "space_group": "Pmm2", "cell": {"a": 3.809, "b": 4.064, "c": 10.155}, "sites": [["Sc", "1a", 0, 0, 0], ["Sc", "1b", 0, 0.5, 0.4985], ["Sc", "1c", 0.5, 0, 0.2717], ["Sc", "1d", 0.5, 0.5, 0.7805], ["Ga", "1a", 0, 0, 0.7214], ["Ga", "1b", 0, 0.5, 0.2177], ["Ga", "1c", 0.5, 0, 0.5536], ["Si", "1d", 0.5, 0.5, 0.0569]]}}, "notes_on_the_results": {"notes": ["The relaxed crystal is itself among the listed phases, one from Alexandria.", "The magnetic order is undecided, since the lowest states are too close to rank with confidence. DFT often gives a metal weak moments that the real one lacks, so this one's may not be real."]}, "run_times": {"relaxation_and_ground_state": ["The learned potential PET-MAD, first guess at the structure, which DFT may not use (8 atoms): 12 s on 4 vCPUs (AMD EPYC).", "r²SCAN single point, 11 runs (8 atoms): from 10 s (210 k-points, light settings) to 33 s (210 k-points, spin-polarised, light settings) on 4 vCPUs (AMD EPYC), summing to 4.6 min.", "r²SCAN single point, 2 runs (8 atoms, 560 k-points, spin-polarised): 32 to 42 s each on 16 vCPUs (AMD EPYC).", "r²SCAN relaxation, 4 runs (8 atoms): from 15 s (560 k-points, 4 steps) to 70 s (240 k-points, spin-polarised, 5 steps) on 16 vCPUs (AMD EPYC), summing to 3.5 min.", "r²SCAN single point with band energies (8 atoms, 560 k-points, bands at 264 k-points, spin-polarised): 42 s on 16 vCPUs (AMD EPYC).", "Together these used 1.8 vCPU-hours."]}}